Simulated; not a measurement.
{"formula": "Y2WCrSi2C", "space_group": "Cm", "property": "magnetic moments under pressure", "method": {"name": "r²SCAN, from cells of slightly less and more volume with the shape and atoms relaxed, at 0 K", "program": "dft", "known_error": "In our tests of r²SCAN on three strongly magnetic metals, the net moment's fall with pressure was within 12% of the measured one in two of them, but three times too small in YFe₂, and in 29 crystals whose d ln m/d ln V was 1 or more, another meta-GGA found no magnetic order in half, and typically differed by a factor of two in the rest."}, "notes": ["The values leave out spin–orbit coupling.", "The remaining notes are on the crystal's structure and ground state.", "r²SCAN puts the magnetic metals Cr, Fe and Co too low in energy beside many of their compounds, so one that has been made can seem unstable, most of all where that element is among its competing phases.", "r²SCAN can give a metal moments that are too large, or that the real one lacks, and can choose the wrong order."], "structure": {"cell": {"a": 10.81, "b": 3.798, "c": 7.055, "beta": 125.54}, "sites": [["Y", "2a", 0, 0, 0], ["Y", "2a", 0.147, 0, 0.589], ["W", "2a", 0.3669, 0, 0.2154], ["Cr", "2a", 0.7793, 0, 0.373], ["Si", "2a", 0.4322, 0, 0.6212], ["Si", "2a", 0.7043, 0, 0.9614], ["C", "2a", 0.579, 0, 0.2975]], "relaxed_in": "r²SCAN", "starting_structure": "a calculated one from the Open Quantum Materials Database"}, "values": {"log_moment_slope_with_log_volume": 6.57, "hydrostatic_bulk_modulus_GPa": 132}, "ground_state": {"method": "r²SCAN", "program": "dft", "energy_above_hull_meV_per_atom": 25, "magnetic_order": "ferromagnetic"}, "notes_on_the_results": {"notes": ["With 2% less and more volume (steps of 0.02 in ln V), and the shape and atoms relaxed, in the same magnetic order, the pressure changes by +2.78 and −2.51 GPa, which is a bulk modulus of 132 GPa. Each 1% of volume changes a by 0.31%, b by 0.38% and c by 0.35%, and the angles too.", "The integral of the spin density's size, which is 0.27 μB per atom, changes by −13.11% when squeezed and by +13.15% when stretched, so d ln m/d ln V is 6.57. The net moment changes by −0.078 and +0.080 μB per formula unit."]}, "run_times": {"this_property": ["r²SCAN relaxation in a fixed cell, 7 runs (7 atoms, 756 k-points, spin-polarised): from 48 s (4 steps) to 82 s (5 steps) on 16 vCPUs (AMD EPYC), summing to 7.3 min."]}}